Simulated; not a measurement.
{"formula": "CaNi2Ga5", "space_group": "Immm", "property": "optical response and colour of a metal", "method": {"name": "r²SCAN", "program": "dft", "known_error": "In our tests on 21 metals, its reflectance near 633 nm missed the measured one by 4 percentage points in the median, but by 19 to 28 in copper, TiN and AuAl₂, and in an earlier test by 38 in VN."}, "notes": ["The spectrum is that of independent particles, without local fields or spin–orbit coupling. The free electrons' damping isn't calculated, but taken as 0.1 eV. The transitions between bands are smeared by 0.1 eV, and their lifetimes, which would smooth peaks and dips, are left out.", "A reflectance is a flat surface's at normal incidence, and the colour is that of its mirror reflection in daylight. They and ε are means over polarisations. The film is free-standing and has that mean ε, and the sunlight is AM1.5G. The sphere is far smaller than the wavelength, and a value for a range is a mean over photon energy. The dip is the lowest clear local minimum from 390 to 750 nm, and its place is only rough.", "The lowest plasmon is taken as the first energy at which ε₁ rises through zero with an ε₂ under 2, or under 5 if that zero is sharp. The strongest peak of energy loss can lie far higher. Over 8 eV ε₁ often grazes zero, so the plasmon can be many eV wide, and another zero could have counted. Its energy hasn't been tested against measurement."], "structure": {"cell": {"a": 3.912, "b": 6.953, "c": 9.653}, "sites": [["Ca", "2a", 0, 0, 0], ["Ni", "4j", 0.5, 0, 0.2644], ["Ga", "2d", 0.5, 0, 0.5], ["Ga", "8l", 0, 0.1944, 0.3441]], "relaxed_in": "r²SCAN", "starting_structure": "a calculated one from the Alexandria database"}, "values": {"unscreened_plasma_energy_of_free_electrons_eV": 4.97, "least_unscreened_plasma_energy_over_polarisations_eV": 4.53, "polarisation_of_plasmon_and_onset": "along a", "lowest_plasmon_eV": 14.05, "interband_onset_eV": null, "reflectance_percent": {"450 nm": 50, "550 nm": 57, "633 nm": 61, "650 nm": 62}, "permittivity_at_633_nm": {"ε1": -7.1, "ε2": 21}, "dip_in_reflectance": {"wavelength_nm": 410, "reflectance_percent": 48}, "interband_ε2": {"0.5 eV": 42, "0.75 eV": 40, "1 eV": 46, "1.25 eV": 35, "1.5 eV": 30, "2 eV": 20, "3 eV": 14, "5 eV": 7.9}, "plasmonic_quality_−ε1/ε2_at_633_nm": 0.34, "colour_CIELAB": {"L*": 80, "a*": 1, "b*": 7, "C*": 7}, "sunlight_absorbed_by_an_opaque_piece_percent": 37, "daylight_through_a_10_nm_film_percent": 24, "width_of_hyperbolic_range_eV": 0.0, "absorption_of_a_small_sphere_in_water_um2_per_um3": {"400 to 700 nm": 16, "700 to 1350 nm": 4.2}, "mean_interband_ε2_from_800_to_2500_nm": 39}, "ground_state": {"method": "r²SCAN", "program": "dft", "energy_above_hull_meV_per_atom": 43, "magnetic_order": "none"}, "notes_on_the_results": {"notes": ["The free electrons' plasma energy is 4.97 eV (5.5 along a, 4.5 along b and 4.8 along c). The plasmon is given for light polarised along a, where the crystal conducts best. That polarisation's ε₁ first rises through zero at 2.82 eV, but with an ε₂ of 13 that is too damped to count as a plasmon. The lowest zero that is sharp, or has little loss, is the plasmon at 14.05 eV.", "Up to 8 eV, the mean ε₂ of the transitions between bands has a local peak of 46 at 1.0 eV. For light polarised along a, the ε₂ of the transitions between bands is already over 1 at 0.3 eV, the lowest energy that is looked at, so no onset is given. A clear window, in which it stays under 1 just above the plasmon, is looked for only where the plasmon lies under 5 eV.", "At 633 nm, depending on the polarisation, it reflects 58% along a, 62% along b and 65% along c, a contrast of 7 points.", "The absorption of a small sphere of it in water has no strong, clear peak between 0.5 and 5 eV, but rises to 68 μm² per μm³ by 5 eV. The sphere's plasmon needs ε₁ near −3.5 and a small ε₂.", "From 0.86 eV to 1.57 eV, ε₁ is negative for one polarisation and positive for another, and that is the widest of several such stretches. But to count as hyperbolic it has to be larger in size than ε₂ in both, and no such range is 0.05 eV wide. Within that stretch it comes nearest at 1.04 eV, where ε is −13 + 55i along a, −15 + 54i along b and 8.1 + 36i along c."]}, "run_times": {"this_property": ["r²SCAN single point with independent-particle optics (8 atoms, 540 k-points, 270-point k-mesh for the optics, 112 bands, k·p interpolation between the k-points): 93 s on 4 vCPUs (AMD EPYC)."]}}